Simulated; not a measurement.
{"formula": "SrZn3In9", "space_group": "C2/m", "property": "Bader charges", "method": {"name": "r²SCAN, with Bader's analysis of the density", "program": "our DFT code", "known_error": "In our tests on over 100 crystals, our DFT code's and VASP's mean charges of an element differed by 0.01 e in the median, and by about 0.3 e at most, in perchlorates, where our DFT code's match a calculation with all the electrons."}, "notes": ["Sites are numbered by element in the order of the structure's list, and are given only where an element's atoms differ by 0.05 e or more.", "A Bader charge is not an oxidation state: in a salt it's usually smaller, and in an alloy it also counts how the atoms share the space.", "Our own script averages the atoms' charges, and gives any maximum of the density on a bond between two like atoms of a non-metal or metalloid to those atoms.", "Electrons between the atoms, as in an electride, count as an atom's unless the density has a maximum there."], "structure": {"cell": {"a": 5.589, "b": 16.755, "c": 7.273, "beta": 110.87}, "sites": [["Sr", "2a", 0, 0, 0], ["Zn", "2d", 0, 0.5, 0.5], ["Zn", "4e", 0.25, 0.25, 0], ["In", "2c", 0, 0, 0.5], ["In", "8j", 0.0904, 0.3858, 0.2202], ["In", "8j", 0.1528, 0.1828, 0.3393]], "relaxed_in": "r²SCAN", "starting_structure": "a calculated one from the Alexandria database"}, "values": {"mean_charges_e": {"Sr": 1.39, "Zn": -0.14, "In": -0.11}, "charges_of_unlike_sites_e": {"In1": -0.2, "In2": -0.17, "In3": -0.03}, "mean_basin_volumes_Å3": {"Sr": 22.2, "Zn": 18.9, "In": 26.6}}, "ground_state": {"method": "r²SCAN", "program": "our DFT code", "energy_above_hull_meV_per_atom": 86, "magnetic_order": "none"}, "run_times": {"this_property": ["Our DFT code, r²SCAN single point with Bader charges (13 atoms, 270 k-points): 16 s on 16 vCPUs (AMD EPYC)."]}}